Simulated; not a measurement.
{"what": "the Ga 2p, Al 2p and As 3d XPS lines at a defect", "defect": "Ga in place of As (an antisite)", "place": "4.9 Å into the Al₀.₂₅Ga₀.₇₅As from interface 1, the (001) interface of GaAs under Al₀.₂₅Ga₀.₇₅As", "stack": "Al₀.₂₅Ga₀.₇₅As on GaAs(001)", "model": "The clean cell has 192 atoms and is 11.3 × 11.3 Å in the plane. It repeats 18 Å of GaAs and 16 Å of Al₀.₂₅Ga₀.₇₅As, with no vacuum. The cell is a coherent (001) superlattice of 18 Å of GaAs and 16 Å of Al₀.₂₅Ga₀.₇₅As, with GaAs's r²SCAN lattice constant in the plane (a = 5.668 Å). An alloy is ordered, so that each site's four neighbours have their sublattice's mean composition, and its band edges differ somewhat from a random one's. The alloy's cation planes are in turn pure Ga and half Al, so its nearest Al lies 3.5 Å from interface 1 and 0.7 Å from interface 2. It was built from the ideal lattices, and r²SCAN relaxed its atoms and its period.", "method": "XPS binding energies by ΔSCF in VASP 6.6.1, with plane waves to 420 eV and PAW potentials, in the screened hybrid HSE06, the meta-GGA r²SCAN and the GGA PBEsol, each self-consistent. A binding energy is the total energy with one core electron taken from one atom, less the ground state's, with the atoms held. The valence electrons relax about the hole. The hole is spherical and has no spin, and the other core electrons are frozen, so there are no multiplets, spin–orbit splittings, satellites or widths. The structures were relaxed beforehand in our DFT code's HSE06. The runs have the one k-point (¼, ¼, ¼). The electron leaves the cell, and the hole's periodic images are removed by this study's own solution of Komsa and Pasquarello's model, with the layers' calculated optical permittivities. That leaves a lone hole at its nearest interface, with the thick layer on each side going on for ever, and with any layer of under 8.5 Å between them as it is. No layer has free carriers. The defect has the lowest form that a search found near its site, from starts that were built by rule or proposed by learned potentials. It's named as it was built, and its bonds show what it became. Only a few of the added and near atoms have a hole. Most near ones were picked for a bond to an added atom or for the largest change of their potential in our DFT code, so they aren't typical. Each charge has the spin that a search for lower electronic states found in our DFT code, and keeps it with the hole. Of the charges that stayed at the defect, those given are up to three that HSE06 has lowest as the Fermi level crosses the gap of GaAs, with the one at its top, and the neutral one of a bare O vacancy. None under −4 was tried, and those over +4 only for some impurities and added protons. The defect's own images are removed by that model too, with static permittivities, and its cell is lined up with the clean stack at the far atoms. The PAW files are Al_GW, As_GW and Ga_d. VASP's warning from BRMIX comes once, as a charged cell's run starts from neutral atoms' densities, and is harmless there. Where mixing didn't settle, a run went on by direct minimisation, and any error from FEXCP is that first try's.", "known_errors": "Against measurements, this study's HSE06 values (r²SCAN's at metals) were off on average by 0.32 eV (28.4%) in 55 shifts of atoms at interfaces or defects (with the right sign in 50 of the 51 of 0.3 eV or more), 0.33 eV (12.1%) in 16 shifts between layers (with the right sign in 16 of the 16 of 0.3 eV or more) and 0.42 eV (42% of a typical shift of 1 eV) in 38 lines counted from another element's or from a metal's Fermi level. Our marks are 25% with nine right signs in ten for each of the first two groups, and 0.5 eV for the third. By those, the first misses. Without GeO₂'s values, whose miss led us to change Ge's PAW file, the first group was 0.29 eV (26.6%) off, and the first misses. 49 more measured values have no calculated one. A measured peak's assignment to a bonding is itself often inferred, and some were measured on another shell, as Ga's and Ge's 3d. Of the shifts in the first two groups, Ga's 6 were 0.39 eV (55%) off, too small; As's 2 were 0.53 eV (54%) off. As a test of the frozen core, HSE06's shifts between gas molecules were set against all-electron ΔSCF in PySCF: Ga 2p was, on average over 2 shifts, 0.08 eV (5%) too large; Al 2p was, on average over 2 shifts, 0.15 eV (12%) off; As 3d was, in one shift, 0.16 eV (4%) too large. In r²SCAN, a cell of twice the area moved six shifts in three clean stacks by up to 0.04 eV (4% of a shift of 1 eV), and a 4 × 4 mesh of k-points by up to 0.01. A shift between two layers includes this model's interface dipole. Its error can only be judged from the band offsets, which have the functional's own error too. Over this study's defects the size checks average 0.02, 0.03 and 0.07 eV at charges 0, ±1 and ±2 (about 9, 3 and 6% of the initial-state changes), though far-reaching forms have none. At ±3 and ±4, where few have one, the correction for the defect's images averages 0.4 eV (25%). No higher charge has one, so those are the least sure. ", "notes": ["With the defect in charge −1, in a cell of twice the area, where it may have relaxed to another form, the potential at these atoms differs by up to 0.72 eV in our DFT code's HSE06.", "An unpaired electron splits the lines of the atoms that it lies on, and the values are of the mean.", "No value is given where it wasn't run, as r²SCAN's hole had drawn electrons into an empty level. That is so in HSE06 for Ga193 in charge 0, Al121 in charge 0, Ga141 in charge 0 and Ga193 in charge −1.", "No value is given where the hole pulls an empty level under the filled ones, and draws electrons into it, which sudden photoemission need not do. That is so in r²SCAN and PBEsol for Ga193 in charge 0, Al121 in charge 0, Ga141 in charge 0 and Ga193 in charge −1, and in PBEsol for Ga141 in charge −1."], "conventions": "A shift is positive where the binding energy is higher, and counts from a layer's mean line in the clean stack: Ga 2p and As 3d from that of the GaAs and Al 2p from that of the Al₀.₂₅Ga₀.₇₅As. A mean line is that of the layer's regular inner atoms, with their mean initial state and the mean screening of up to three of them. A shift's initial-state part is that of the core's Kohn–Sham level in the ground state, and its final-state part is the rest, which comes from how the hole is screened. Each binding energy is calculated as a difference from the same line in a gas, and put on an absolute scale by the measured Al 2p at 79.33 eV in Al(C₅H₇O₂)₃ (as given in Schaaf, Lawrence Berkeley Laboratory preprint LBL-4176, 1975, on an old scale that is probably about 0.2 eV low). A shift uses no measured value. The valence edge of GaAs is its bulk's, at the layer's middle in the clean stack, in each functional's own bands, and a crystal's includes spin–orbit coupling. Its distance from this cell's last filled level is our DFT code's, with r²SCAN's for PBEsol. A measurement from the Fermi level is higher by that level's height over the edge. An IAO charge is an atom's charge in our DFT code's intrinsic atomic orbitals, in HSE06, without the hole. Atoms keep their numbers in the clean stack. A depth counts from the plane that divides two layers, which an interface's own atoms can lie on either side of. Interface 1 is the (001) interface of GaAs under Al₀.₂₅Ga₀.₇₅As. Interface 2 is the (001) interface of Al₀.₂₅Ga₀.₇₅As under GaAs. Added atoms follow the last. A change is an atom's binding energy with the defect, less its own in the clean stack. Places in Å count from the defect's centre, with z across the layers. A size check is what a cell of twice the area, relaxed again, would add to a line's initial-state part, going by the potential at that atom in our DFT code's HSE06. The values don't include it.", "mean_lines_of_the_clean_stack": [{"line": "Ga 2p", "layer": "GaAs", "inner_atoms": 32, "of_which_a_hole_counts_in_the_mean": 1, "shift_eV": "the zero", "Ga 2p binding energy from the valence edge of GaAs, less that of gaseous GaCl₃ from the vacuum, eV": {"HSE06": -9.68, "r²SCAN": -9.43, "PBEsol": -9.14}, "standard_deviation_of_their_initial_state_shifts_in_PBEsol_eV": 0.0, "slope_of_the_layer's_initial_state_shifts_along_z_in_PBEsol_eV_per_nm": 0.0, "part of the line that is screening by the other layers, in the continuum model, eV": 0.0}, {"line": "As 3d", "layer": "GaAs", "inner_atoms": 40, "of_which_a_hole_counts_in_the_mean": 1, "shift_eV": "the zero", "As 3d binding energy from the valence edge of GaAs, less that of gaseous AsH₃ from the vacuum, eV": {"HSE06": -8.4, "r²SCAN": -8.27, "PBEsol": -7.94}, "standard_deviation_of_their_initial_state_shifts_in_PBEsol_eV": 0.0, "slope_of_the_layer's_initial_state_shifts_along_z_in_PBEsol_eV_per_nm": 0.0, "part of the line that is screening by the other layers, in the continuum model, eV": 0.0}, {"line": "Al 2p", "layer": "Al₀.₂₅Ga₀.₇₅As", "inner_atoms": 8, "of_which_a_hole_counts_in_the_mean": 1, "shift_eV": "the zero", "Al 2p binding energy from the valence edge of GaAs, eV": {"HSE06": 73.13, "r²SCAN": 73.29, "PBEsol": 73.61}, "standard_deviation_of_their_initial_state_shifts_in_PBEsol_eV": 0.0, "slope_of_the_layer's_initial_state_shifts_along_z_in_PBEsol_eV_per_nm": 0.0, "part of the line that is screening by the other layers, in the continuum model, eV": 0.0}, {"line": "Ga 2p", "layer": "Al₀.₂₅Ga₀.₇₅As", "inner_atoms": 24, "of_which_a_hole_counts_in_the_mean": 1, "shift_eV": {"HSE06": 0.04, "r²SCAN": 0.04, "PBEsol": 0.04}, "Ga 2p binding energy from the valence edge of GaAs, less that of gaseous GaCl₃ from the vacuum, eV": {"HSE06": -9.64, "r²SCAN": -9.39, "PBEsol": -9.1}, "standard_deviation_of_their_initial_state_shifts_in_PBEsol_eV": 0.0, "slope_of_the_layer's_initial_state_shifts_along_z_in_PBEsol_eV_per_nm": 0.0, "part of the line that is screening by the other layers, in the continuum model, eV": 0.0}, {"line": "As 3d", "layer": "Al₀.₂₅Ga₀.₇₅As", "inner_atoms": 24, "of_which_a_hole_counts_in_the_mean": 1, "shift_eV": {"HSE06": -0.03, "r²SCAN": -0.04, "PBEsol": -0.03}, "As 3d binding energy from the valence edge of GaAs, less that of gaseous AsH₃ from the vacuum, eV": {"HSE06": -8.44, "r²SCAN": -8.31, "PBEsol": -7.98}, "standard_deviation_of_their_initial_state_shifts_in_PBEsol_eV": 0.0, "slope_of_the_layer's_initial_state_shifts_along_z_in_PBEsol_eV_per_nm": 0.0, "part of the line that is screening by the other layers, in the continuum model, eV": 0.0}], "the_same_atoms_in_the_clean_stack": [{"atom": "Al121", "place": "3.5 Å into the Al₀.₂₅Ga₀.₇₅As from interface 1", "bonds_angstrom": {"As114": 2.451, "As119": 2.451, "As136": 2.451, "As129": 2.451}, "iao_charge": 0.31, "Al 2p shift, eV": {"HSE06": 0.0, "r²SCAN": 0.0, "PBEsol": 0.0}, "parts_of_PBEsol's_shift_eV": {"initial_state": 0.0, "final_state": 0.0}}, {"atom": "Ga141", "place": "6.4 Å into the Al₀.₂₅Ga₀.₇₅As from interface 1", "bonds_angstrom": {"As129": 2.456, "As134": 2.456, "As149": 2.456, "As146": 2.456}, "iao_charge": 0.09, "Ga 2p shift, eV": {"HSE06": 0.04, "r²SCAN": 0.04, "PBEsol": 0.04}, "parts_of_PBEsol's_shift_eV": {"initial_state": 0.01, "final_state": 0.03}}, {"atom": "As133", "place": "5.0 Å into the Al₀.₂₅Ga₀.₇₅As from interface 1", "bonds_angstrom": {"Al124": 2.451, "Ga142": 2.456, "Ga139": 2.456, "Ga125": 2.456}, "iao_charge": -0.14, "As 3d shift, eV": {"HSE06": -0.04, "r²SCAN": -0.04, "PBEsol": -0.04}, "parts_of_PBEsol's_shift_eV": {"initial_state": -0.09, "final_state": 0.05}}], "with_the_defect": [{"charge": "0", "net_spin_moment_mu_B": 2, "hirshfeld_spins_in_dft's_HSE06": {"Al121": 0.19, "Ga137": 0.19, "Ga141": 0.19, "Ga193": 0.5}, "Fermi levels at which our DFT code's HSE06 has it lowest of the charges that stayed at the defect, in eV over the valence edge of GaAs where that layer comes nearest, in a gap of 1.25 eV": [0.01, 0.38], "place": "4.9 Å into the Al₀.₂₅Ga₀.₇₅As from interface 1", "new_bonds_angstrom": {"Al121–Ga193": 2.56, "Ga125–Ga193": 2.39, "Ga137–Ga193": 2.54, "Ga141–Ga193": 2.54}, "atoms_with_a_hole": [{"atom": "Ga193", "which": "added", "place": "4.9 Å into the Al₀.₂₅Ga₀.₇₅As from interface 1", "bonds_angstrom": {"Ga125": 2.394, "Ga141": 2.535, "Ga137": 2.536, "Al121": 2.561}, "iao_charge": -0.21, "size_check_eV": 0.02}, {"atom": "Al121", "which": "bonded to the added Ga", "place": "3.6 Å into the Al₀.₂₅Ga₀.₇₅As from interface 1", "bonds_angstrom": {"As136": 2.426, "As114": 2.456, "As119": 2.457, "Ga193": 2.561}, "iao_charge": 0.28, "size_check_eV": 0.09}, {"atom": "Ga141", "which": "bonded to the added Ga", "place": "6.4 Å into the Al₀.₂₅Ga₀.₇₅As from interface 1", "bonds_angstrom": {"As146": 2.435, "As134": 2.465, "As149": 2.468, "Ga193": 2.535}, "iao_charge": 0.06, "size_check_eV": -0.04}, {"atom": "As133", "which": "4.0 Å from the defect's centre", "place": "4.9 Å into the Al₀.₂₅Ga₀.₇₅As from interface 1", "bonds_angstrom": {"Al124": 2.427, "Ga142": 2.448, "Ga139": 2.448, "Ga125": 2.46}, "iao_charge": -0.13, "As 3d shift, eV": {"HSE06": -0.2, "r²SCAN": -0.21, "PBEsol": -0.21}, "parts_of_PBEsol's_shift_eV": {"initial_state": -0.23, "final_state": 0.02}, "change_eV": {"HSE06": -0.16, "r²SCAN": -0.17, "PBEsol": -0.18}, "parts_of_PBEsol's_change_eV": {"initial_state": -0.14, "final_state": -0.04}, "size_check_eV": 0.03}], "near_atoms_angstrom": {"Ga193": [0.0, 0.0, 0.0], "Ga125": [1.38, 1.38, -1.38], "Ga141": [1.34, -1.54, 1.5], "Ga137": [-1.54, 1.34, 1.51], "Al121": [-1.53, -1.53, -1.37], "As149": [2.76, -0.06, 2.86], "As145": [-0.06, 2.76, 2.86], "As133": [2.82, 2.82, 0.01], "As117": [2.81, -0.02, -2.82], "As113": [-0.02, 2.82, -2.82], "As134": [2.78, -2.88, 0.02], "As135": [-2.88, 2.78, 0.02], "As114": [-0.04, -2.87, -2.79], "As119": [-2.87, -0.04, -2.79], "As136": [-2.91, -2.91, 0.06], "As146": [-0.08, -2.93, 2.92], "As151": [-2.93, -0.08, 2.91]}, "PBEsol's initial-state changes of the near atoms' lines, with no hole, eV": {"Ga125 2p": -0.48, "Ga141 2p": -0.16, "Ga137 2p": -0.16, "Al121 2p": -0.2, "As149 3d": 0.02, "As145 3d": 0.02, "As133 3d": -0.14, "As117 3d": -0.11, "As113 3d": -0.11, "As134 3d": 0.05, "As135 3d": 0.05, "As114 3d": 0.03, "As119 3d": 0.03, "As136 3d": -0.05, "As146 3d": -0.02, "As151 3d": -0.02}}, {"charge": "−1", "net_spin_moment_mu_B": 1, "hirshfeld_spins_in_dft's_HSE06": {"Ga137": 0.13, "Ga141": 0.15, "Ga193": 0.22}, "Fermi levels at which our DFT code's HSE06 has it lowest of the charges that stayed at the defect, in eV over the valence edge of GaAs where that layer comes nearest, in a gap of 1.25 eV": [0.38, 0.75], "place": "4.9 Å into the Al₀.₂₅Ga₀.₇₅As from interface 1", "new_bonds_angstrom": {"Al121–Ga193": 2.41, "Ga125–Ga193": 2.38, "Ga137–Ga193": 2.47, "Ga141–Ga193": 2.49}, "atoms_with_a_hole": [{"atom": "Ga193", "which": "added", "place": "4.9 Å into the Al₀.₂₅Ga₀.₇₅As from interface 1", "bonds_angstrom": {"Ga125": 2.385, "Al121": 2.409, "Ga137": 2.47, "Ga141": 2.489}, "iao_charge": -0.35, "size_check_eV": 0.08}, {"atom": "Al121", "which": "bonded to the added Ga", "place": "3.5 Å into the Al₀.₂₅Ga₀.₇₅As from interface 1", "bonds_angstrom": {"Ga193": 2.409, "As136": 2.457, "As114": 2.46, "As119": 2.463}, "iao_charge": 0.21, "Al 2p shift, eV": {"HSE06": -1.08, "r²SCAN": -1.06, "PBEsol": -0.92}, "parts_of_PBEsol's_shift_eV": {"initial_state": -0.86, "final_state": -0.06}, "change_eV": {"HSE06": -1.07, "r²SCAN": -1.05, "PBEsol": -0.91}, "parts_of_PBEsol's_change_eV": {"initial_state": -0.86, "final_state": -0.05}, "size_check_eV": 0.72}, {"atom": "Ga141", "which": "bonded to the added Ga", "place": "6.5 Å into the Al₀.₂₅Ga₀.₇₅As from interface 1", "bonds_angstrom": {"As149": 2.457, "As146": 2.458, "Ga193": 2.489, "As134": 2.513}, "iao_charge": 0.07, "Ga 2p shift, eV": {"HSE06": -0.78, "r²SCAN": -0.78}, "change_eV": {"HSE06": -0.83, "r²SCAN": -0.82}, "size_check_eV": -0.32}, {"atom": "As133", "which": "4.1 Å from the defect's centre", "place": "4.9 Å into the Al₀.₂₅Ga₀.₇₅As from interface 1", "bonds_angstrom": {"Al124": 2.426, "Ga139": 2.449, "Ga142": 2.45, "Ga125": 2.476}, "iao_charge": -0.14, "As 3d shift, eV": {"HSE06": -0.42, "r²SCAN": -0.41, "PBEsol": -0.35}, "parts_of_PBEsol's_shift_eV": {"initial_state": -0.4, "final_state": 0.05}, "change_eV": {"HSE06": -0.39, "r²SCAN": -0.37, "PBEsol": -0.31}, "parts_of_PBEsol's_change_eV": {"initial_state": -0.3, "final_state": -0.01}, "size_check_eV": 0.04}], "near_atoms_angstrom": {"Ga193": [0.0, 0.0, 0.0], "Ga125": [1.43, 1.41, -1.29], "Al121": [-1.4, -1.41, -1.36], "Ga137": [-1.3, 1.38, 1.58], "Ga141": [1.4, -1.33, 1.58], "As135": [-2.75, 2.82, 0.11], "As134": [2.83, -2.76, 0.1], "As119": [-2.83, 0.01, -2.78], "As114": [0.02, -2.84, -2.78], "As136": [-2.81, -2.82, 0.07], "As113": [0.06, 2.87, -2.76], "As117": [2.89, 0.05, -2.76], "As133": [2.89, 2.88, 0.07], "As151": [-2.82, 0.02, 2.96], "As146": [0.03, -2.83, 2.96], "As149": [2.89, 0.04, 2.96], "As145": [0.05, 2.89, 2.97]}, "PBEsol's initial-state changes of the near atoms' lines, with no hole, eV": {"Ga125 2p": -0.73, "Al121 2p": -0.86, "Ga137 2p": -0.5, "Ga141 2p": -0.47, "As135 3d": -0.11, "As134 3d": -0.11, "As119 3d": -0.23, "As114 3d": -0.24, "As136 3d": -0.25, "As113 3d": -0.28, "As117 3d": -0.28, "As133 3d": -0.3, "As151 3d": -0.23, "As146 3d": -0.22, "As149 3d": -0.22, "As145 3d": -0.23}}, {"charge": "−2", "net_spin_moment_mu_B": 0, "Fermi levels at which our DFT code's HSE06 has it lowest of the charges that stayed at the defect, in eV over the valence edge of GaAs where that layer comes nearest, in a gap of 1.25 eV": [0.76, 1.25], "place": "5.0 Å into the Al₀.₂₅Ga₀.₇₅As from interface 1", "new_bonds_angstrom": {"Al121–Ga193": 2.39, "Ga125–Ga193": 2.38, "Ga137–Ga193": 2.37, "Ga141–Ga193": 2.37}, "atoms_with_a_hole": [{"atom": "Ga193", "which": "added", "place": "5.0 Å into the Al₀.₂₅Ga₀.₇₅As from interface 1", "bonds_angstrom": {"Ga141": 2.369, "Ga137": 2.369, "Ga125": 2.376, "Al121": 2.391}, "iao_charge": -0.47, "Ga 2p shift, eV": {"HSE06": -2.62, "r²SCAN": -2.49, "PBEsol": -2.15}, "parts_of_PBEsol's_shift_eV": {"initial_state": -1.64, "final_state": -0.51}, "size_check_eV": -0.02}, {"atom": "Al121", "which": "bonded to the added Ga", "place": "3.5 Å into the Al₀.₂₅Ga₀.₇₅As from interface 1", "bonds_angstrom": {"Ga193": 2.391, "As136": 2.464, "As114": 2.47, "As119": 2.47}, "iao_charge": 0.22, "Al 2p shift, eV": {"HSE06": -1.37, "r²SCAN": -1.33, "PBEsol": -1.13}, "parts_of_PBEsol's_shift_eV": {"initial_state": -1.08, "final_state": -0.05}, "change_eV": {"HSE06": -1.37, "r²SCAN": -1.33, "PBEsol": -1.13}, "parts_of_PBEsol's_change_eV": {"initial_state": -1.09, "final_state": -0.04}, "size_check_eV": -0.03}, {"atom": "Ga141", "which": "bonded to the added Ga", "place": "6.3 Å into the Al₀.₂₅Ga₀.₇₅As from interface 1", "bonds_angstrom": {"Ga193": 2.369, "As134": 2.484, "As149": 2.495, "As146": 2.495}, "iao_charge": 0.02, "Ga 2p shift, eV": {"HSE06": -1.25, "r²SCAN": -1.2, "PBEsol": -1.02}, "parts_of_PBEsol's_shift_eV": {"initial_state": -0.98, "final_state": -0.04}, "change_eV": {"HSE06": -1.29, "r²SCAN": -1.24, "PBEsol": -1.06}, "parts_of_PBEsol's_change_eV": {"initial_state": -1.0, "final_state": -0.06}, "size_check_eV": -0.01}, {"atom": "As133", "which": "4.1 Å from the defect's centre", "place": "4.9 Å into the Al₀.₂₅Ga₀.₇₅As from interface 1", "bonds_angstrom": {"Al124": 2.425, "Ga142": 2.454, "Ga139": 2.454, "Ga125": 2.488}, "iao_charge": -0.15, "As 3d shift, eV": {"HSE06": -0.67, "r²SCAN": -0.64, "PBEsol": -0.53}, "parts_of_PBEsol's_shift_eV": {"initial_state": -0.58, "final_state": 0.05}, "change_eV": {"HSE06": -0.64, "r²SCAN": -0.6, "PBEsol": -0.49}, "parts_of_PBEsol's_change_eV": {"initial_state": -0.48, "final_state": -0.01}, "size_check_eV": -0.01}], "near_atoms_angstrom": {"Ga193": [0.0, 0.0, 0.0], "Ga137": [-1.32, 1.41, 1.37], "Ga141": [1.41, -1.32, 1.36], "Ga125": [1.39, 1.39, -1.33], "Al121": [-1.36, -1.36, -1.41], "As136": [-2.8, -2.8, -0.01], "As151": [-2.8, 0.07, 2.86], "As146": [0.07, -2.8, 2.86], "As114": [0.02, -2.82, -2.84], "As119": [-2.82, 0.02, -2.84], "As135": [-2.8, 2.9, 0.03], "As134": [2.9, -2.8, 0.03], "As113": [0.06, 2.89, -2.83], "As117": [2.89, 0.06, -2.83], "As149": [2.89, 0.02, 2.86], "As145": [0.02, 2.89, 2.86], "As133": [2.88, 2.88, -0.01]}, "PBEsol's initial-state changes of the near atoms' lines, with no hole, eV": {"Ga137 2p": -1.0, "Ga141 2p": -1.0, "Ga125 2p": -0.98, "Al121 2p": -1.09, "As136 3d": -0.42, "As151 3d": -0.49, "As146 3d": -0.49, "As114 3d": -0.41, "As119 3d": -0.41, "As135 3d": -0.48, "As134 3d": -0.48, "As113 3d": -0.47, "As117 3d": -0.47, "As149 3d": -0.49, "As145 3d": -0.49, "As133 3d": -0.48}}], "agreement_of_the_functionals_on_the_changes": {"margin": 0.1, "all methods": {"on_each_atom's_sign": {"agree": 7, "disagree": 0}, "on_each_pair's_order": {"agree": 20, "disagree": 0, "too_close_to_tell": 1}}, "r²SCAN against HSE06": {"on_each_atom's_sign": {"agree": 7, "disagree": 0}, "on_each_pair's_order": {"agree": 20, "disagree": 0, "too_close_to_tell": 1}, "mean_difference": 0.0243, "mean_absolute_difference_as_percent_of_the_mean_size": 3.3, "mean_absolute_difference_in_changes_between_atoms_as_percent_of_their_mean_size": 4.4}, "PBEsol against HSE06": {"on_each_atom's_sign": {"agree": 6, "disagree": 0}, "on_each_pair's_order": {"agree": 14, "disagree": 0, "too_close_to_tell": 1}, "mean_difference": 0.14, "mean_absolute_difference_as_percent_of_the_mean_size": 17.9, "mean_absolute_difference_in_changes_between_atoms_as_percent_of_their_mean_size": 19.2}}, "median minutes for one hole on 32 CPUs, with each functional starting from the last one's orbitals": {"PBEsol": 5.0, "r²SCAN": 7.8, "HSE06": 34.2}, "run_times": ["single points of the ground state in VASP, in PBEsol, then r²SCAN, then HSE06, 4 runs (192 atoms): 4,078 to 5,605 s each on 32 vCPUs (AMD EPYC, Intel Xeon).", "single points with a core hole in VASP, in PBEsol, then r²SCAN, then HSE06, 16 runs (192 atoms): 2,071 to 7,039 s each on 32 vCPUs (AMD EPYC, Intel Xeon).", "single points with a core hole in VASP, in PBEsol, then r²SCAN, 4 runs (192 atoms): 1,106 to 2,471 s each on 32 vCPUs (AMD EPYC, Intel Xeon)."]}